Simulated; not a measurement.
{"formula": "Rb2Cu(CO3)2", "space_group": "Fdd2", "property": "relaxed structure and formation energy", "method": {"name": "r²SCAN+U (U = 3 eV on Cu)", "program": "dft", "known_error": "On oxides, oxysalts and halides of mono- and divalent Cu in our tests, each left out of the fit of its elements' energies, it missed measured formation enthalpies by 0.02 eV per atom on average. Its competing phases and elements may have used any of our builds. Put on one zero, their energies agreed within 0.13 meV per atom in nine of ten, but about one magnetic run in fifty ended in another state."}, "notes": ["A learned potential took the relaxation's first steps, and DFT finished it. No distortion of lower symmetry was looked for, except any that an order of spins or orbitals brings, so the crystal may be unstable against one.", "The hull is built from a list of measured and predicted phases of these elements, in the same method. Most of those were relaxed by a learned potential and then loosely by DFT, which in a few left the potential's cell as it was.", "The energies of the metals with a U, and of O₂, F₂ and Cl₂, each have a shift that is fitted to measured formation enthalpies.", "A label such as O1 counts that element's sites, in the structure's order.", "The formation energy is relative to bcc Rb, Cu's fitted energy, graphite and O₂'s fitted energy.", "In our tests on ten oxides and oxychlorides of divalent Cu, the gap in r²SCAN with a U missed measured ones by 0.4 eV on average, and was from 1.0 too narrow to 0.4 too wide.", "r²SCAN+U can choose the wrong magnetic order, or give one to a crystal that really has none."], "caution": "Some of these results are doubtful; see the notes after them.", "values": {"formation_energy_eV_per_atom": -1.681, "energy_above_hull_meV_per_atom": 0, "band_gap_eV": 2.04, "gap_is_direct": false, "least_direct_gap_eV": 2.1, "density_g_per_cm3": 3.46, "volume_Å3_per_atom": 15.49, "magnetic_order": "antiferromagnetic", "kind_of_order_is_decided_in_this_method": false, "net_moment_μB_per_formula_unit": 0.0, "dimensions_of_bonding": 3, "is_polar": true, "nearest_neighbours_Å": {"C–O": 1.26, "Cu–O": 1.93, "Rb–O": 2.83}, "neighbours": {"Rb": "8 O at 2.83 to 3.26 Å [1 more O at 3.91 Å]", "Cu": "4 O (2 at 1.93 and 2 at 1.96 Å) [CuO₄, with angles of 89, 91, 156 and 176°]", "C": "3 O (1 at 1.26, 1 at 1.30 and 1 at 1.31 Å)", "O1": "1 C at 1.26 Å and 3 Rb (1 at 2.89 and 2 at 2.90 Å)", "O2": "1 C at 1.30 Å, 1 Cu at 1.93 Å (C–O–Cu 116°) and 2 Rb at 2.83 and 3.05 Å", "O3": "1 C at 1.31 Å, 1 Cu at 1.96 Å (C–O–Cu 129°) and 3 Rb (1 at 2.86, 1 at 3.25 and 1 at 3.26 Å)"}, "shortest_distances_of_other_pairs_Å": {"Rb–C": 3.48, "Rb–Cu": 3.58}, "lowest_mixture_of_other_formulas": [{"formula": "Rb2C2O5", "space_group": "P2_1", "share_of_atoms": 0.818, "formation_energy_eV_per_atom": -1.837, "structure_is_from": "our own calculations"}, {"formula": "CuO", "space_group": "C2/c", "share_of_atoms": 0.182, "formation_energy_eV_per_atom": -0.813, "structure_is_from": "the Materials Project"}], "energy_above_that_mixture_meV_per_atom": -30}, "structure": {"cell": {"a": 11.752, "b": 17.901, "c": 6.478}, "sites": [["Rb", "16b", 0.08, 0.2001, 0], ["Cu", "8a", 0, 0, 0.3129], ["C", "16b", 0.0851, 0.1268, 0.5022], ["O", "16b", 0.0638, 0.0922, 0.6665], ["O", "16b", 0.0823, 0.0935, 0.3232], ["O", "16b", 0.1078, 0.1982, 0.499]], "relaxed_in": "r²SCAN+U (U = 3 eV on Cu)", "before_relaxation": {"source": "a guess, made by putting other elements into another crystal's structure, and relaxing or resizing it with learned potentials", "space_group": "Fdd2", "cell": {"a": 11.748, "b": 18.017, "c": 6.498}, "sites": [["Rb", "16b", 0.0835, 0.2009, 0], ["Cu", "8a", 0, 0, 0.3102], ["C", "16b", 0.0875, 0.1277, 0.4961], ["O", "16b", 0.07, 0.0956, 0.6648], ["O", "16b", 0.081, 0.0925, 0.321], ["O", "16b", 0.1106, 0.1985, 0.4806]]}}, "notes_on_the_results": {"notes": ["The lowest orders that were compared lie within 1 meV per magnetic atom of each other, so in this method the crystal would order only below about 10 K, if at all, unless other pairs of spins couple more strongly.", "Through its 4 O, Cu shares corners with 4 C. Through its 3 O, C shares corners with 2 Cu. That count leaves out Rb.", "Another structure of this formula, one from Alexandria in space group C2/m, lies 12 meV per atom above the crystal.", "The relaxed crystal is itself among the listed phases, one built by analogy with a form of K₂CuC₂O₆.", "The magnetic order is undecided, since the lowest states are too close to rank with confidence.", "The gap depends on the order: in r²SCAN+U and on the same k-points, another state, with a net moment of 1.0 μB per formula unit, has a gap that is 0.16 eV narrower.", "Occupations of the d shells' natural orbitals, out of 1 for each spin, with U = 3 eV on Cu: Cu, majority 1.00 × 2, 0.99 × 2, 0.98 and minority 1.00 × 3, 0.98, 0.35.", "The electrons with a U may settle in several states, and this is the lowest that a search found in this cell.", "The band gap is indirect, from a point near k = (1, 0, 0.33) to the zone-boundary point k = (0, 1, 0). The least direct gap lies at a point near k = (0, 1, 0.53). Here k is in the reciprocal axes of the conventional cell."]}, "run_times": {"relaxation_and_ground_state": ["The learned potential PET-MAD, first guess at the structure, which DFT may not use (22 atoms): 13 s on 4 vCPUs (Intel Xeon).", "r²SCAN+U single point, 7 runs (22 atoms): from 17 s (32 k-points, light settings) to 53 s (32 k-points, spin-polarised) on 4 vCPUs (Intel Xeon), summing to 4.2 min.", "r²SCAN+U single point, 6 runs (spin-polarised): from 15 s (44 atoms, 16 k-points, light settings) to 39 s (22 atoms, 144 k-points) on 16 vCPUs (Intel Xeon), summing to 2.4 min.", "r²SCAN+U search for the lowest filling of the orbitals, 2 runs (22 atoms, 12 k-points, spin-polarised, light settings): 37 s to 2.2 min each on 4 vCPUs (Intel Xeon).", "r²SCAN+U relaxation (22 atoms, 32 k-points, spin-polarised, 7 steps): 34 s on 16 vCPUs (Intel Xeon).", "r²SCAN+U single point with band energies, 2 runs (22 atoms, 144 k-points, spin-polarised): 48 s (bands at 32 k-points) and 1.8 min (bands at 66 k-points) on 16 vCPUs (Intel Xeon).", "Together these used 2.0 vCPU-hours."]}}